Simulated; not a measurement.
{"formula": "K5ThF9", "space_group": "Cmc2_1", "property": "spin–orbit splittings at the band edges", "method": {"name": "r²SCAN with spin–orbit coupling", "program": "dft", "known_error": "In our tests on 11 semiconductors with no atom heavier than tellurium, r²SCAN's split-off energies were typically 5% under the measured ones (in Carrier and Wei, arXiv:cond-mat/0403409), while its gaps are usually too narrow, and its spin splittings have had only one test against measurement (Sakano et al., arXiv:1205.3005)."}, "notes": ["The bands, and so the gap, were made self-consistent with spin–orbit coupling, with no atom moved.", "Coordinates of k are in the reciprocal axes of the conventional cell.", "The remaining notes are on the crystal's structure and ground state.", "The gap of a halide in r²SCAN is typically 25 to 35% too narrow, by our tests."], "structure": {"cell": {"a": 7.865, "b": 12.745, "c": 10.553}, "sites": [["K", "4a", 0, 0.0779, 0], ["K", "8b", 0.2406, 0.1398, 0.3432], ["K", "8b", 0.2487, 0.3979, 0.1895], ["Th", "4a", 0, 0.338, 0.5421], ["F", "4a", 0, 0.0204, 0.2503], ["F", "4a", 0, 0.1495, 0.5143], ["F", "4a", 0, 0.2503, 0.7439], ["F", "4a", 0, 0.3021, 0.3279], ["F", "4a", 0, 0.4576, 0.7064], ["F", "8b", 0.1833, 0.4713, 0.4739], ["F", "8b", 0.2246, 0.2222, 0.0609]], "relaxed_in": "r²SCAN", "starting_structure": "a measured one from the Crystallography Open Database"}, "values": {"r²SCAN_gap_without_the_coupling_eV": 6.92, "r²SCAN_gap_with_the_coupling_eV": 6.91, "valence_top_at": "near k = (0, 0.83, 0)", "conduction_bottom_at": "Γ", "valence_spin_splitting_meV": 6, "valence_spin_splitting_coefficient_α_eV_Å": "under 0.05", "conduction_spin_splitting_meV": 0, "conduction_spin_splitting_coefficient_α_eV_Å": "under 0.05"}, "ground_state": {"method": "r²SCAN", "program": "dft", "energy_above_hull_meV_per_atom": 3, "magnetic_order": "none"}, "notes_on_the_results": {"notes": ["Without the coupling, neither edge is a threefold level that lies clear of the other bands, so no split-off energy is given.", "Spins at the valence edge: the band's two branches lie 6.4 meV apart. The edge lies 0.082 Å⁻¹ from the zone-boundary point k = (0, 1, 0), where time reversal makes them meet, and 1.5 meV higher than the band there. Near that point they have no splitting that is linear in k, or one with a coefficient under 0.05 eV Å. The fit gives about 0.039, which is too small to be resolved here.", "Spins at the conduction edge: the band's two branches lie within 1 meV of each other. Near Γ they have no splitting that is linear in k, or one with a coefficient under 0.05 eV Å. The fit gives about 0.019, which is too small to be resolved here."]}, "run_times": {"this_property": ["r²SCAN+SOC single point with band energies (30 atoms, 3×3×3 k-mesh, with a search for the band edges over many further k-points): 2.2 min on 16 vCPUs (AMD EPYC)."]}}